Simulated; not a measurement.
{"formula": "C6H8FeN4O3", "space_group": "P-1", "property": "band gap", "method": {"name": "HSE06, without phonons or spin–orbit coupling, but for the values that name the coupling", "program": "dft", "known_error": ""}, "notes": ["If this gap lies between the filled and the empty d levels of Fe, HSE06 may overstate it, since in pyrite it sets such levels over 1 eV farther apart than GW does (Zhang and Jiang, 2021, Front. Chem. 9, 747972).", "Coordinates of k are in the reciprocal axes of the conventional cell."], "structure": {"cell": {"a": 6.792, "b": 7.509, "c": 9.311, "alpha": 77.34, "beta": 71.97, "gamma": 78.68}, "sites": [["Fe", "2i", 0.2696, 0.2835, 0.1349], ["C", "2i", 0.0247, 0.2079, 0.2246], ["C", "2i", 0.143, 0.762, 0.1131], ["C", "2i", 0.2048, 0.7167, 0.3691], ["C", "2i", 0.246, 0.4597, 0.2683], ["C", "2i", 0.2551, 0.5716, 0.4724], ["C", "2i", 0.3347, 0.2312, 0.4855], ["O", "2i", 0.1299, 0.8546, 0.7204], ["O", "2i", 0.2882, 0.4392, 0.8292], ["O", "2i", 0.4363, 0.0268, 0.82], ["N", "2i", 0.1993, 0.6464, 0.2454], ["N", "2i", 0.2792, 0.4162, 0.4093], ["N", "2i", 0.2788, 0.3866, 0.9592], ["N", "2i", 0.4464, 0.1091, 0.1667], ["H", "2i", 0.0265, 0.2132, 0.8664], ["H", "2i", 0.1746, 0.8625, 0.371], ["H", "2i", 0.2016, 0.8931, 0.0918], ["H", "2i", 0.2148, 0.6946, 0.0138], ["H", "2i", 0.2264, 0.1421, 0.485], ["H", "2i", 0.2764, 0.5639, 0.5834], ["H", "2i", 0.3253, 0.2367, 0.6032], ["H", "2i", 0.4934, 0.1757, 0.4276]], "relaxed_in": "r²SCAN+rVV10", "starting_structure": "a measured one from the Crystallography Open Database"}, "values": {"band_gap_eV": 3.17, "gap_type": "indirect", "valence_top_at": "zone-boundary point k = (0.5, 0.5, 0)", "conduction_bottom_at": "zone-boundary point k = (0, 0, 0.5)", "least_direct_gap_eV": 3.2, "least_direct_gap_at": "zone-boundary point k = (0.5, 0.5, 0)", "band_gap_with_spin_orbit_eV": 3.17}, "ground_state": {"method": "r²SCAN+rVV10", "program": "dft", "energy_above_hull_meV_per_atom": 391, "band_gap_eV": 2.2, "magnetic_order": "none"}, "notes_on_the_results": {"notes": ["Spin–orbit coupling doesn't change the gap in r²SCAN on this structure, and so is taken not to change HSE06's.", "The remaining notes are on the crystal's structure and ground state.", "Its volume ends 9% smaller than in the measured structure from which it began. The calculation leaves out thermal and zero-point expansion."]}, "run_times": {"this_property": ["HSE06 single point with band energies (44 atoms, 24 k-points, bands at 4 k-points): 27 s on 32 vCPUs (Intel Xeon).", "r²SCAN single point, 2 runs (44 atoms): 10 s (24 k-points) and 15 s (96 k-points) on 16 vCPUs.", "r²SCAN single point with band energies, 2 runs (44 atoms, 24 k-points): 8 s (bands at 14 k-points) and 27 s (bands at 105 k-points) on 16 vCPUs (AMD EPYC).", "r²SCAN+SOC single point with band energies (44 atoms, 24 k-points, with a search for the band edges over many further k-points): 19 s on 16 vCPUs (AMD EPYC).", "Together these used 35 vCPU-minutes.", "Of these, the runs added for a study of the band edges with spin–orbit coupling (methods run: r²SCAN, r²SCAN+SOC) used 21 vCPU-minutes.", "A calculation may also rest on runs that weren't added for it."]}}